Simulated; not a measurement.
{"formula": "MgHf4SnC2", "space_group": "P-6m2", "property": "orbital make-up of the electronic states", "method": {"name": "r²SCAN, with Löwdin's projections of the states", "program": "our DFT code", "known_error": "In our tests on 61 crystals, our DFT code and VASP agreed within 0.05 eV on a centre and 1 point on a share nine times in ten, but another choice of orbitals often changes a share by 10 to 60% of itself, and typically moves a centre by 0.1 eV, or by 0.3 for an early metal's d and 0.7 for a metal's p."}, "notes": ["Our DFT code projects the states on free atoms' orbitals, made orthogonal by Löwdin's method, and our own script averages over energy, so counts and shares are approximate.", "A shell's centre is the mean energy of the middle 80% of its filled states, over all its element's atoms, and its marks are the means around their 10% and 90% points. Its count includes its share of the bonds, so a formally empty shell has one too.", "Energies are from the Fermi level, and states are counted down to −17 eV. A shell may have gaps between its marks, so its centre is a mean and needn't be a level. Weight in a distant band can pull a mark far out, and the centre too.", "Densities of states are of both spins, and are converged to about 5%, except beside narrow peaks and in dips. Those at the Fermi level are averaged over about 0.1 eV, so beside a steep edge they take in its tail.", "The rest of the states lies in shells that aren't named, such as most elements' outer s, or in no orbital, as between the atoms. Most metals' empty p shells aren't projected on, so their neighbours' counts and shares take in part of that weight.", "These states are calculated without spin–orbit coupling, which would split Hf 5d and Sn 5p."], "values": {"filled_shells": {"Hf 5d": {"electrons_per_atom": 3.0, "centre_eV": -2.72, "lower_mark_eV": null, "upper_mark_eV": -0.4}, "Sn 5s": {"electrons_per_atom": 1.4, "centre_eV": -7.83, "lower_mark_eV": -10.3, "upper_mark_eV": -3.6}, "Sn 5p": {"electrons_per_atom": 2.8, "centre_eV": -3.38, "lower_mark_eV": null, "upper_mark_eV": -1.5}, "C 2p": {"electrons_per_atom": 3.3, "centre_eV": -3.74, "lower_mark_eV": -5.4, "upper_mark_eV": -2.6}}, "states_at_the_fermi_level_per_eV_per_atom": 0.3, "mean_states_per_eV_per_atom_in_ranges_from_the_fermi_level": {"−1.5 to 0 eV": 0.49, "−0.3 to 0 eV": 0.46, "0 to 0.3 eV": 0.33, "0 to 1.5 eV": 0.4}, "shares_at_the_fermi_level_percent": {"Hf 5d": 74, "Sn 5p": 6, "C 2p": 4, "Sn 5s": 1, "the rest": 15}, "states_at_the_fermi_level_per_eV_per_atom_of_its_element": {"Hf 5d": 0.44, "Sn 5s": 0.019, "Sn 5p": 0.14, "C 2p": 0.053}}, "structure": {"cell": {"a": 3.31, "c": 14.999}, "sites": [["Mg", "1a", 0, 0, 0], ["Hf", "2g", 0, 0, 0.3399], ["Hf", "2h", "1/3", "2/3", 0.1766], ["Sn", "1d", "1/3", "2/3", 0.5], ["C", "2i", "2/3", "1/3", 0.2584]], "relaxed_in": "r²SCAN", "starting_structure": "a calculated one from the Open Quantum Materials Database"}, "ground_state": {"method": "r²SCAN", "program": "our DFT code", "energy_above_hull_meV_per_atom": 39, "magnetic_order": "none"}, "notes_on_the_results": {"notes": ["Part of Hf 5d lies far down, among the s bands, which pull its lower mark down to −7.9 eV, so that isn't given as a value.", "Part of Sn 5p lies far down, among the s bands, which pull its lower mark down to −7.6 eV, so that isn't given as a value.", "Within 1.5 eV of the Fermi level the density of states, per eV and atom and averaged over about 0.1 eV, is highest (0.68) at −0.45 eV. It stays above half of that from −0.83 to −0.03 eV. Within 1.5 eV of the Fermi level it is lowest (0.28) at +0.70 eV."]}, "run_times": {"this_property": ["Our DFT code, r²SCAN single point with density of states (8 atoms, 432 k-points, 2,645-point k-mesh for the density of states): 75 s on 4 vCPUs (Intel Xeon)."]}}